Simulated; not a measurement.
{"formula": "TlBH4", "space_group": "F-43m", "property": "electric field gradients and quadrupole couplings", "method": {"name": "r²SCAN", "program": "dft", "known_error": "In our tests on 74 crystals, 83 quadrupole couplings of various elements lay typically 10% from the measured ones, and within 25% four times in five, though small ones can be far off."}, "notes": ["The gradients are for atoms at rest. Vzz is the tensor's principal value of largest size. A coupling is the size of eQVzz/h, for the isotope's tabulated quadrupole moment Q (Stone, IAEA, INDC(NDS)-0833, 2021).", "Spin–orbit coupling is left out, which can move the gradients at and beside Tl. In our tests it moved some heavy elements' by next to nothing, and Bi's in Bi₂Se₃ by over half.", "Our tests had no ²H.", "The remaining notes are on the crystal's structure and ground state.", "The gap in r²SCAN is typically 20 to 30% too narrow, by our tests.", "With spin–orbit coupling a gap in r²SCAN is usually too narrow, so it needn't be nearer the real one than the gap without."], "structure": {"cell": {"a": 6.784}, "sites": [["Tl", "4a", 0, 0, 0], ["B", "4b", 0.5, 0.5, 0.5], ["H", "16e", 0.3955, 0.3955, 0.3955]], "relaxed_in": "r²SCAN", "starting_structure": "a calculated one, made by putting other elements into a structure from the Materials Project or the Crystallography Open Database and relaxing it with the learned potential PET-OMat"}, "values": {"sites": {"Tl": {"Vzz_1e21_V_per_m2": 0.0}, "B": {"Vzz_1e21_V_per_m2": 0.0}, "H": {"Vzz_1e21_V_per_m2": 1.76, "asymmetry": 0.0, "Vzz_axis": "along ⟨111⟩ (towards a neighbouring B)", "isotope": "2H", "quadrupole_coupling_size_MHz": 0.122, "highest_NQR_line_MHz": 0.091}}}, "ground_state": {"method": "r²SCAN", "program": "dft", "energy_above_hull_meV_per_atom": 8, "magnetic_order": "none"}, "notes_on_the_results": {"notes": ["Among the atoms of H, Vzz lies along 4 different directions."]}, "run_times": {"this_property": ["r²SCAN single point with electric field gradients (6 atoms, 8×8×8 k-mesh): 4 s on 4 vCPUs (Intel Xeon)."]}}